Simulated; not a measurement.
{"molecule": "PtBr(CO)", "what": "How bromo(carbonyl)platinum ionises, takes up an electron and breaks into ions, in the gas", "formula": "CBrOPt", "ligands": {"CO": "carbonyl"}, "about": "Each species is calculated as one molecule in vacuum, in its lowest form found. Molecules are chosen to fill series, and some have never been made.", "series": ["The ions of MBr(CO), in the gas", "The ions of PtBrₙ(CO), in the gas", "The ions of PtBr(CO)ₙ, in the gas", "Ions by the loss of Br from MBr(CO), in the gas", "Ions by the loss of Br from PtBr(CO)ₙ, in the gas", "Ions by the loss of CO from MBr(CO), in the gas", "Ions by the loss of CO from PtBrₙ(CO), in the gas"], "method": {"program": "PySCF 2.15.1, with density fitting. Our own code converges most of its orbitals, by direct minimisation, moves the atoms, and does some of its sums in a faster order.", "structures": "Relaxed in ωB97X-D3(BJ) and def2-TZVP (def2-SVP on C and H past 12 atoms), with core potentials beyond Kr, and with diffuse s and p functions for an anion. Differences of its forces gave the harmonic vibrations. Hirshfeld's charges and spins rest on spherical, spin-restricted Hartree–Fock atoms in their ground configurations, with fractional fillings.", "search": "A neutral's shapes, conformers and spins were searched with the learned potential OrbMol-v2, and then with DFT. Each ion was relaxed in its likely spins, first in def2-SVP, from the neutral's structure, from forms that the potential proposed and, with up to 8 atoms, from stretched and bent ones. It's the lowest form that any start reached, even if its bonds changed. Other isomers weren't searched for, and may lie lower.", "energies": "Differences of single points on those structures, with all electrons and scalar relativity (X2C), in x2c-TZVPPall with diffuse s, p and d functions (on H, x2c-TZVPall with a diffuse s). Each electronic state is the lowest found in ωB97X-D3(BJ), and the other methods start from it. Open shells are unrestricted, and so is a singlet where that was found to lower it. The main method is ωB97M-V, whose VV10 term is added after convergence, and B2GP-PLYP is a double hybrid. Each species has the spin that is lowest in ωB97M-V, unless all three other functionals put another lower. PBE0, and r²SCAN more so, tend to spread a hole or an extra electron too widely, which makes such ions too stable. An anion counts only if it holds its electron, in ωB97M-V and at its own structure, since the energy of one that doesn't depends on the basis.", "CCSD(T)": "On BHandHLYP's determinant of the same state, in x2c-QZVPPall with diffuse s to f functions (on H, x2c-TZVPPall with diffuse s and p). The empty orbitals are cut to the natural ones with fillings over about 10⁻⁴, and MP2 adds the rest. The valence is correlated, with the outer core of groups 1 to 12 and the filled d shell of groups 13 and 14. It isn't extrapolated to a complete basis.", "shared_terms": "Every method's value includes the same spin–orbit shift, from two-component X2C with Boettger's screening, in a split-valence basis, with 30% exact and 70% non-collinear Slater exchange, whose spin part is scaled where a transition metal's spin would otherwise change. In tests that scaling itself lowered a state by up to 0.14 eV (2% of an ionisation energy), and which states had it isn't recorded. The shift can also miss much of a degenerate level's lowering, which matters most in small radicals of heavy metals. Adiabatic values and thresholds are for 0 K, with the same unscaled zero-point energies. Vertical ones have none. An affinity is positive where the anion lies below the neutral.", "neutrals_whose_search_was_refined_in_PBE0-D3(BJ)_in_dft": ["Pt(CO)", "PtBr", "CO"]}, "checks_against_measurements": ["On 24 measured vertical ionisation energies of transition metals' compounds (d⁰ and d¹⁰ halides and oxides, metallocenes and two carbonyls), ωB97M-V is off by a mean of 0.22 eV (2.3%), which passes the limit of 5% that was set beforehand, as do its trends. It had no case like this one, so this counts as unchecked.", "On 23 measured adiabatic ionisation energies of transition metals' compounds (small oxides, carbonyls, Cp compounds and three monofluorides), ωB97M-V is off by a mean of 0.22 eV (2.9%), which passes the limit of 5% that was set beforehand, as do its trends. It had no case like this one, so this counts as unchecked.", "On 36 measured adiabatic electron affinities of transition metals' compounds (mostly oxides and carbonyls, with only two halides), ωB97M-V is off by a mean of 0.20 eV (9.8%), which passes the limit of 12% that was set beforehand, as do its trends. It had no case like this one, so this counts as unchecked.", "On 14 measured vertical detachment energies (two thirds of them of metal halides' closed-shell anions), ωB97M-V is off by a mean of 0.13 eV (2.7%), but that is too few to judge. It gave no value for 1 more. Its mean signed error is -2.0%, and its largest is 0.22 eV. Its differences between related molecules are 17% off, and 5 of the 5 that are clearly not zero have the right sign. The other methods' mean errors are PBE0-D3(BJ) 11.1% on 14, r²SCAN-D4 15.0% on 14, B2GP-PLYP-D3(BJ) 5.4% on 14, CCSD(T) 1.2% on 14.", "On 16 measured thresholds of dissociative ionisation (of halomethanes, three hydrides and three carbonyls), ωB97M-V is off by a mean of 0.25 eV (2.1%), which passes the limit of 3% that was set beforehand, as do its trends. It had no case like this one, so this counts as unchecked.", "Vertical affinities and the other thresholds have no check of their own."], "check_of_the_search": "120 of these molecules, of up to 25 atoms, were drawn at random and calculated again from other starts, with twice the search. Of 63 main-group ones, 59 kept their ionisation energies and adiabatic affinity within 0.05 eV (about 0.5% of an ionisation energy), and in 1 a value changed by over 0.2 eV or only one search found the ion. Of 57 with a transition metal, 54 kept their ionisation energies and adiabatic affinity within 0.05 eV (about 0.5% of an ionisation energy), and in none a value changed by over 0.2 eV or only one search found the ion.", "check_in_a_second_code": "Psi4 1.11 repeated ωB97M-V's single points for 56 small molecules drawn at random, from its own first guess and with no search for the electronic state. Of 99 adiabatic ionisation energies and affinities, 88 agree within 0.02 eV (about 0.2% of an ionisation energy, or 1% of an affinity), and 9 differ by over 0.1 eV. In 8 of those Psi4's total energies are the higher, as they would be if it stopped in a higher state. The median difference is 0.3 meV. ", "doubts": ["Some of these results are doubtful; see the notes after them."], "ionisation": {"vertical_ionisation_energy": {"eV": {"ωB97M-V": 9.64, "PBE0-D3(BJ)": 9.67, "r²SCAN-D4": 9.69, "B2GP-PLYP-D3(BJ)": 9.72, "CCSD(T)": 9.72}, "agreement": "They agree on its sign, and span 0.08 eV (1% of ωB97M-V's).", "of_which_eV": {"spin–orbit": -0.09}}, "adiabatic_ionisation_energy": {"eV": {"ωB97M-V": 9.68, "PBE0-D3(BJ)": 9.63, "r²SCAN-D4": 9.55, "B2GP-PLYP-D3(BJ)": 9.54, "CCSD(T)": 9.5}, "agreement": "They agree on its sign, and span 0.18 eV (2% of ωB97M-V's).", "of_which_eV": {"zero-point": 0.01, "spin–orbit": 0.26}}, "the_ion's_relaxation_from_the_neutral's_structure_in_ωB97M-V_eV": -0.32, "the_orbital_that_is_emptied_in_ωB97M-V": {"percent_on": {"Br 4p": 83, "Pt 5d": 12}, "rms_radius_Å": 1.8, "without_that_electron_it_is_a": "triplet"}}, "attachment": {"vertical_electron_affinity": {"eV": {"ωB97M-V": 3.19, "PBE0-D3(BJ)": 3.3, "r²SCAN-D4": 3.48, "B2GP-PLYP-D3(BJ)": 3.62, "CCSD(T)": 3.57}, "agreement": "They agree on its sign, and span 0.43 eV (13% of ωB97M-V's).", "of_which_eV": {"spin–orbit": -0.33}}, "adiabatic_electron_affinity": {"eV": {"ωB97M-V": 3.34, "PBE0-D3(BJ)": 3.5, "r²SCAN-D4": 3.7, "B2GP-PLYP-D3(BJ)": 3.83, "CCSD(T)": 3.77}, "agreement": "They agree on its sign, and span 0.49 eV (15% of ωB97M-V's).", "of_which_eV": {"zero-point": 0.0, "spin–orbit": -0.32}}, "anion's_vertical_detachment_energy": {"eV": {"ωB97M-V": 3.52, "PBE0-D3(BJ)": 3.62, "r²SCAN-D4": 3.78, "B2GP-PLYP-D3(BJ)": 3.93, "CCSD(T)": 3.89}, "agreement": "They agree on its sign, and span 0.41 eV (12% of ωB97M-V's).", "of_which_eV": {"spin–orbit": -0.29}}, "the_ion's_relaxation_from_the_neutral's_structure_in_ωB97M-V_eV": -0.15, "the_extra_electron's_orbital_in_the_relaxed_anion_in_ωB97M-V": {"percent_on": {"Pt 5d": 51, "Pt 6s": 42}, "rms_radius_Å": 1.5, "without_that_electron_it_is_a": "doublet"}}, "breaking": {"a_threshold_is": "The least energy that an electron has to bring, for two parts at rest in their lowest forms. An ion can appear later than that, since no barrier or rate of breaking is calculated, and attachment happens only at the molecule's resonances, which aren't calculated either. A negative threshold means that the step gives out energy. To break a bond into neutrals or an ion pair, an electron usually has to excite the molecule first, which can take several eV more than the energy given. Only the breaks that are listed were calculated, and another, such as one within a ligand or the loss of H2 or HX, may need less.", "breaks": [{"parts": [{"species": "Pt(CO)", "name": "carbonylplatinum", "spins": {"Pt(CO)": "singlet", "Pt(CO)⁺": "doublet", "Pt(CO)⁻": "doublet"}, "in_ωB97M-V_eV": {"adiabatic ionisation energy": 8.88, "adiabatic electron affinity": 0.98}}, {"species": "Br", "name": "bromine atom", "spins": {"Br": "doublet", "Br⁺": "triplet", "Br⁻": "singlet"}, "in_ωB97M-V_eV": {"adiabatic ionisation energy": 11.71, "adiabatic electron affinity": 3.23}}], "thresholds": [{"bond dissociation energy at 0 K": "PtBr(CO) → Pt(CO) + Br", "eV": {"ωB97M-V": 2.74, "PBE0-D3(BJ)": 2.73, "r²SCAN-D4": 2.69, "B2GP-PLYP-D3(BJ)": 2.51, "CCSD(T)": 2.48}, "agreement": "They agree on its sign, and span 0.26 eV (9% of ωB97M-V's).", "of_which_eV": {"zero-point": -0.03, "spin–orbit": 0.2}}, {"dissociative ionisation": "e⁻ + PtBr(CO) → Pt(CO)⁺ + Br + 2 e⁻", "eV": {"ωB97M-V": 11.62, "PBE0-D3(BJ)": 11.9, "r²SCAN-D4": 12.14, "B2GP-PLYP-D3(BJ)": 11.86, "CCSD(T)": 11.78}, "agreement": "They agree on its sign, and span 0.52 eV (4% of ωB97M-V's).", "of_which_eV": {"zero-point": -0.03, "spin–orbit": 0.11}, "dissociation_energy_of_PtBr(CO)⁺_into_these_in_ωB97M-V_eV": 1.94}, {"dissociative ionisation": "e⁻ + PtBr(CO) → Pt(CO) + Br⁺ + 2 e⁻", "eV": {"ωB97M-V": 14.45, "PBE0-D3(BJ)": 14.48, "r²SCAN-D4": 14.5, "B2GP-PLYP-D3(BJ)": 14.18, "CCSD(T)": 14.15}, "agreement": "They agree on its sign, and span 0.35 eV (2% of ωB97M-V's).", "of_which_eV": {"zero-point": -0.03, "spin–orbit": 0.15}, "dissociation_energy_of_PtBr(CO)⁺_into_these_in_ωB97M-V_eV": 4.77}, {"dissociative attachment": "e⁻ + PtBr(CO) → Pt(CO)⁻ + Br", "eV": {"ωB97M-V": 1.76, "PBE0-D3(BJ)": 1.59, "r²SCAN-D4": 1.41, "B2GP-PLYP-D3(BJ)": 1.31, "CCSD(T)": 1.29}, "agreement": "They agree on its sign, and span 0.47 eV (27% of ωB97M-V's).", "of_which_eV": {"zero-point": -0.05, "spin–orbit": 0.14}, "dissociation_energy_of_PtBr(CO)⁻_into_these_in_ωB97M-V_eV": 5.11}, {"dissociative attachment": "e⁻ + PtBr(CO) → Pt(CO) + Br⁻", "eV": {"ωB97M-V": -0.49, "PBE0-D3(BJ)": -0.53, "r²SCAN-D4": -0.64, "B2GP-PLYP-D3(BJ)": -0.73, "CCSD(T)": -0.78}, "agreement": "They agree on its sign, and span 0.29 eV (59% of ωB97M-V's).", "of_which_eV": {"zero-point": -0.03, "spin–orbit": 0.35}, "dissociation_energy_of_PtBr(CO)⁻_into_these_in_ωB97M-V_eV": 2.86}, {"ion pair": "e⁻ + PtBr(CO) → Pt(CO)⁺ + Br⁻ + e⁻", "eV": {"ωB97M-V": 8.39, "PBE0-D3(BJ)": 8.64, "r²SCAN-D4": 8.81, "B2GP-PLYP-D3(BJ)": 8.63, "CCSD(T)": 8.52}, "agreement": "They agree on its sign, and span 0.42 eV (5% of ωB97M-V's).", "of_which_eV": {"zero-point": -0.03, "spin–orbit": 0.27}}]}, {"parts": [{"species": "PtBr", "name": "platinum monobromide", "spins": {"PtBr": "doublet", "PtBr⁺": "triplet", "PtBr⁻": "singlet"}, "in_ωB97M-V_eV": {"adiabatic ionisation energy": 9.34, "adiabatic electron affinity": 2.04}}, {"species": "CO", "name": "carbon monoxide", "spins": {"CO": "singlet", "CO⁺": "doublet"}, "in_ωB97M-V_eV": {"adiabatic ionisation energy": 14.21}, "notes": ["No form of CO⁻ was found that holds its electron and lies less than 1 eV above CO, in ωB97X-D3(BJ) and without zero-point energy."]}], "thresholds": [{"bond dissociation energy at 0 K": "PtBr(CO) → PtBr + CO", "eV": {"ωB97M-V": 2.37, "PBE0-D3(BJ)": 2.76, "r²SCAN-D4": 3.03, "B2GP-PLYP-D3(BJ)": 2.69, "CCSD(T)": 2.51}, "agreement": "They agree on its sign, and span 0.66 eV (28% of ωB97M-V's).", "of_which_eV": {"zero-point": -0.09, "spin–orbit": -0.02}}, {"dissociative ionisation": "e⁻ + PtBr(CO) → PtBr⁺ + CO + 2 e⁻", "eV": {"ωB97M-V": 11.71, "PBE0-D3(BJ)": 12.0, "r²SCAN-D4": 12.14, "B2GP-PLYP-D3(BJ)": 12.0, "CCSD(T)": 11.82}, "agreement": "They agree on its sign, and span 0.43 eV (4% of ωB97M-V's).", "of_which_eV": {"zero-point": -0.09, "spin–orbit": -0.08}, "dissociation_energy_of_PtBr(CO)⁺_into_these_in_ωB97M-V_eV": 2.03}, {"dissociative ionisation": "e⁻ + PtBr(CO) → PtBr + CO⁺ + 2 e⁻", "eV": {"ωB97M-V": 16.59, "PBE0-D3(BJ)": 16.74, "r²SCAN-D4": 16.87, "B2GP-PLYP-D3(BJ)": 16.71, "CCSD(T)": 16.5}, "agreement": "They agree on its sign, and span 0.37 eV (2% of ωB97M-V's).", "of_which_eV": {"zero-point": -0.08, "spin–orbit": -0.02}, "dissociation_energy_of_PtBr(CO)⁺_into_these_in_ωB97M-V_eV": 6.91}, {"dissociative attachment": "e⁻ + PtBr(CO) → PtBr⁻ + CO", "eV": {"ωB97M-V": 0.34, "PBE0-D3(BJ)": 0.6, "r²SCAN-D4": 0.68, "B2GP-PLYP-D3(BJ)": 0.32, "CCSD(T)": 0.09}, "agreement": "They agree on its sign, and span 0.59 eV (174% of ωB97M-V's).", "of_which_eV": {"zero-point": -0.09, "spin–orbit": 0.32}, "dissociation_energy_of_PtBr(CO)⁻_into_these_in_ωB97M-V_eV": 3.68}, {"ion pair": "e⁻ + PtBr(CO) → PtBr⁻ + CO⁺ + e⁻", "eV": {"ωB97M-V": 14.55, "PBE0-D3(BJ)": 14.58, "r²SCAN-D4": 14.51, "B2GP-PLYP-D3(BJ)": 14.35, "CCSD(T)": 14.09}, "agreement": "They agree on its sign, and span 0.49 eV (3% of ωB97M-V's).", "of_which_eV": {"zero-point": -0.08, "spin–orbit": 0.32}}]}], "notes": ["In ωB97M-V the lowest dissociative ionisation here is e⁻ + PtBr(CO) → Pt(CO)⁺ + Br + 2 e⁻, at 11.62 eV. It's the lowest in the other methods too.", "In ωB97M-V the lowest dissociative attachment here is e⁻ + PtBr(CO) → Pt(CO) + Br⁻, at -0.49 eV. It's the lowest in the other methods too."]}, "structures": [{"species": "PtBr(CO)", "spin": "doublet", "⟨S²⟩_in_ωB97M-V": 0.75, "starts_relaxed": {"by the learned potential": 32, "by DFT": 5}, "in_ωB97X-D3(BJ)": {"parts": [{"part": "Pt", "count": 1, "Hirshfeld_charge_e": 0.31, "Hirshfeld_spin": 0.93}, {"part": "Br", "count": 1, "distances_Å": {"Pt–Br": 2.38}, "Hirshfeld_charge_e": -0.32, "Hirshfeld_spin": 0.03}, {"part": "CO", "count": 1, "distances_Å": {"Pt–C": 1.879}, "Hirshfeld_charge_e": 0.01, "Hirshfeld_spin": 0.04}], "angles_degrees": {"Br–Pt–C": [180]}, "zero_point_energy_eV": 0.244, "harmonic_wavenumbers_cm⁻¹": "63 64 266 434 436 480 2197", "atoms_Å": "Pt 0.000 0.000 0.000; Br 0.402 -1.420 -1.867; C -0.324 1.125 1.471; O -0.520 1.802 2.358"}}, {"species": "PtBr(CO)⁺", "spin": "singlet", "spins_relaxed": ["singlet", "triplet"], "electronic_energies_of_other_low_spins_over_this_one_eV": {"triplet": {"ωB97M-V": 0.26, "PBE0-D3(BJ)": 0.38, "r²SCAN-D4": 0.49, "B2GP-PLYP-D3(BJ)": 0.53}}, "starts_relaxed": {"by the learned potential": 32, "by DFT": 10}, "in_ωB97X-D3(BJ)": {"parts": [{"part": "Pt", "count": 1, "Hirshfeld_charge_e": 0.64}, {"part": "Br", "count": 1, "distances_Å": {"Pt–Br": 2.299}, "Hirshfeld_charge_e": 0.1}, {"part": "CO", "count": 1, "distances_Å": {"Pt–C": 1.838}, "Hirshfeld_charge_e": 0.26}], "angles_degrees": {"Br–Pt–C": [92]}, "zero_point_energy_eV": 0.251, "harmonic_wavenumbers_cm⁻¹": "83 297 409 427 510 2316", "atoms_Å": "Pt 0.000 0.000 0.000; Br -0.977 -2.073 -0.188; C -0.891 0.339 1.571; O -1.442 0.528 2.527"}}, {"species": "PtBr(CO)⁻", "spin": "singlet", "spins_relaxed": ["singlet", "triplet"], "starts_relaxed": {"by the learned potential": 18, "by DFT": 6}, "in_ωB97X-D3(BJ)": {"parts": [{"part": "Pt", "count": 1, "Hirshfeld_charge_e": -0.2}, {"part": "Br", "count": 1, "distances_Å": {"Pt–Br": 2.44}, "Hirshfeld_charge_e": -0.5}, {"part": "CO", "count": 1, "distances_Å": {"Pt–C": 1.789}, "Hirshfeld_charge_e": -0.3}], "angles_degrees": {"Br–Pt–C": [180]}, "zero_point_energy_eV": 0.249, "harmonic_wavenumbers_cm⁻¹": "70 71 220 511 512 590 2038", "atoms_Å": "Pt 0.000 0.000 0.000; Br 0.407 -1.454 -1.916; C -0.303 1.066 1.404; O -0.503 1.758 2.314"}}], "notes_on_the_results": {"doubts": ["ωB97M-V is 0.47 eV from CCSD(T) for e⁻ + PtBr(CO) → Pt(CO)⁻ + Br (and over 0.35 eV for the anion's vertical detachment energy, the vertical electron affinity, the adiabatic electron affinity and 1 more threshold), so the main value is unsure.", "The spin–orbit shift, which is only rough for a transition metal's ions, is 0.35 eV for e⁻ + PtBr(CO) → Pt(CO) + Br⁻ (and over 0.3 eV for the adiabatic electron affinity, the vertical electron affinity and 2 more thresholds)."]}, "run_times": ["search over shapes, conformers and spins, with the learned potential OrbMol-v2 (4 atoms): 16 s on 4 vCPUs (AMD EPYC).", "ωB97X-D3(BJ) relaxations of a neutral species, with its vibrations, and its single points in four functionals and with spin–orbit coupling, and its ions at that structure, its Hartree–Fock orbitals and its dipole in small fields, in PySCF, 5 runs (1 to 4 atoms): 18 to 1,282 s each on 4 vCPUs (AMD EPYC, Intel Xeon).", "CCSD(T) in a quadruple-zeta basis, in PySCF, 6 runs (4 atoms): 149 to 780 s each on 16 vCPUs (AMD EPYC, Intel Xeon).", "search over the ions' shapes, conformers and spins, with the learned potential OrbMol-v2, 2 runs (3 to 4 atoms): 17 to 35 s each on 4 vCPUs (AMD EPYC, Intel Xeon).", "ωB97X-D3(BJ) relaxations of a cation, with its vibrations, and its single points in four functionals and with spin–orbit coupling, in PySCF, 5 runs (1 to 4 atoms): 17 to 1,213 s each on 4 vCPUs (AMD EPYC).", "ωB97X-D3(BJ) relaxations of an anion, with its vibrations, and its single points in four functionals and with spin–orbit coupling, in PySCF, 4 runs (1 to 4 atoms): 22 to 794 s each on 4 vCPUs (AMD EPYC).", "CCSD(T) in a quadruple-zeta basis, in PySCF, 9 runs (2 to 3 atoms): 74 to 222 s each on 8 vCPUs (AMD EPYC, Intel Xeon).", "CCSD(T) in a quadruple-zeta basis, in PySCF, 5 runs (1 to 2 atoms): 7 to 16 s each on 4 vCPUs (AMD EPYC).", "ωB97X-D3(BJ) relaxations of an anion, in PySCF (2 atoms): 14 s on 4 vCPUs (AMD EPYC)."]}